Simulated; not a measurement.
{"series": "on hydroxylated monoclinic HfO₂(-111), with 2.3 terminal OH and 2.3 bridging OH per nm²: a surface O displaces CO from a precursor of Ru", "what_changes": "the rest of the precursor", "about": "These values are gathered from the members' own records, and the series may have further members that aren't given here. A pair of members is compared in the methods that have both. The methods disagree on it if two put it in opposite orders, each by more than any stated margin, and it's otherwise too close to tell if one is within that margin. Signs are counted likewise. A percentage is null where the mean size is within the margin. Agreement between methods doesn't show that they're right.", "quantities": [{"quantity": "the barrier from the lowest earlier minimum on the surface to the saddle, in eV", "methods_and_checks": ["Plane-wave PAW DFT on slabs in the DFT code, with no zero-point terms. A learned potential proposed the structures, r²SCAN+rVV10 converged them, and any other method is a single point on those. This sort of step hasn't been checked against measurements. Where 17 of our saddles' energies from the gas were set against experiments, mostly for small molecules on silicon and metals, r²SCAN+rVV10 was off by 0.38 eV on average (70% of their mean size), and too low in 16. On the same structures the error was 0.30 eV (55%) in rev-vdW-DF2, 0.28 eV (51%) in RPBE. RPBE has no dispersion term, so can put a state that dispersion binds, as it does a large adsorbed molecule, far too high. The methods' agreement is therefore also counted without it."], "members": [{"member": "Ru(chd)(CO)₃", "note": "Its own record lists a doubt. ", "r²SCAN+rVV10": 1.28, "HSE06-D3(BJ)": 1.37, "rev-vdW-DF2": 1.28, "RPBE": 1.54, "ωB97M-V": 1.36}, {"member": "Ru(dmbd)(CO)₃", "note": "Its own record lists a doubt. It counts from the gas bound at another site.", "r²SCAN+rVV10": 1.58, "HSE06-D3(BJ)": 1.73, "rev-vdW-DF2": 1.54, "RPBE": 1.51, "ωB97M-V": 1.66}], "agreement": {"margin": 0.03, "all methods but RPBE": {"on_each_member's_sign": {"agree": 2, "disagree": 0}, "on_each_pair's_order": {"agree": 1, "disagree": 0}}, "all methods": {"on_each_member's_sign": {"agree": 2, "disagree": 0}, "on_each_pair's_order": {"agree": 0, "disagree": 0, "too_close_to_tell": 1}}, "HSE06-D3(BJ) against r²SCAN+rVV10": {"on_each_member's_sign": {"agree": 2, "disagree": 0}, "on_each_pair's_order": {"agree": 1, "disagree": 0}, "mean_difference": 0.12, "mean_absolute_difference_as_percent_of_the_mean_size": 8.4, "mean_absolute_difference_in_changes_between_members_as_percent_of_their_mean_size": 20.0}, "rev-vdW-DF2 against r²SCAN+rVV10": {"on_each_member's_sign": {"agree": 2, "disagree": 0}, "on_each_pair's_order": {"agree": 1, "disagree": 0}, "mean_difference": -0.02, "mean_absolute_difference_as_percent_of_the_mean_size": 1.4, "mean_absolute_difference_in_changes_between_members_as_percent_of_their_mean_size": 13.3}, "ωB97M-V against r²SCAN+rVV10": {"on_each_member's_sign": {"agree": 2, "disagree": 0}, "on_each_pair's_order": {"agree": 1, "disagree": 0}, "mean_difference": 0.08, "mean_absolute_difference_as_percent_of_the_mean_size": 5.6, "mean_absolute_difference_in_changes_between_members_as_percent_of_their_mean_size": 0.0}, "RPBE against r²SCAN+rVV10": {"on_each_member's_sign": {"agree": 2, "disagree": 0}, "on_each_pair's_order": {"agree": 0, "disagree": 0, "too_close_to_tell": 1}, "mean_difference": 0.095, "mean_absolute_difference_as_percent_of_the_mean_size": 11.5, "mean_absolute_difference_in_changes_between_members_as_percent_of_their_mean_size": 110.0}}}, {"quantity": "the largest rise on the whole way from the reactants to the products, any desorption included, in eV", "methods_and_checks": ["Plane-wave PAW DFT on slabs in the DFT code, with no zero-point terms. A learned potential proposed the structures, r²SCAN+rVV10 converged them, and any other method is a single point on those. This sort of step hasn't been checked against measurements. Where 17 of our saddles' energies from the gas were set against experiments, mostly for small molecules on silicon and metals, r²SCAN+rVV10 was off by 0.38 eV on average (70% of their mean size), and too low in 16. On the same structures the error was 0.30 eV (55%) in rev-vdW-DF2, 0.28 eV (51%) in RPBE. RPBE has no dispersion term, so can put a state that dispersion binds, as it does a large adsorbed molecule, far too high. The methods' agreement is therefore also counted without it."], "members": [{"member": "Ru(chd)(CO)₃", "note": "Its own record lists a doubt. ", "r²SCAN+rVV10": 1.29, "HSE06-D3(BJ)": 1.37, "rev-vdW-DF2": 1.28, "RPBE": 2.05, "ωB97M-V": 1.36}, {"member": "Ru(dmbd)(CO)₃", "note": "Its own record lists a doubt. It counts from the gas bound at another site.", "r²SCAN+rVV10": 1.58, "HSE06-D3(BJ)": 1.73, "rev-vdW-DF2": 1.54, "RPBE": 2.07, "ωB97M-V": 1.66}], "agreement": {"margin": 0.03, "all methods but RPBE": {"on_each_member's_sign": {"agree": 2, "disagree": 0}, "on_each_pair's_order": {"agree": 1, "disagree": 0}}, "all methods": {"on_each_member's_sign": {"agree": 2, "disagree": 0}, "on_each_pair's_order": {"agree": 0, "disagree": 0, "too_close_to_tell": 1}}, "HSE06-D3(BJ) against r²SCAN+rVV10": {"on_each_member's_sign": {"agree": 2, "disagree": 0}, "on_each_pair's_order": {"agree": 1, "disagree": 0}, "mean_difference": 0.115, "mean_absolute_difference_as_percent_of_the_mean_size": 8.0, "mean_absolute_difference_in_changes_between_members_as_percent_of_their_mean_size": 24.1}, "rev-vdW-DF2 against r²SCAN+rVV10": {"on_each_member's_sign": {"agree": 2, "disagree": 0}, "on_each_pair's_order": {"agree": 1, "disagree": 0}, "mean_difference": -0.025, "mean_absolute_difference_as_percent_of_the_mean_size": 1.7, "mean_absolute_difference_in_changes_between_members_as_percent_of_their_mean_size": 10.3}, "ωB97M-V against r²SCAN+rVV10": {"on_each_member's_sign": {"agree": 2, "disagree": 0}, "on_each_pair's_order": {"agree": 1, "disagree": 0}, "mean_difference": 0.075, "mean_absolute_difference_as_percent_of_the_mean_size": 5.2, "mean_absolute_difference_in_changes_between_members_as_percent_of_their_mean_size": 3.4}, "RPBE against r²SCAN+rVV10": {"on_each_member's_sign": {"agree": 2, "disagree": 0}, "on_each_pair's_order": {"agree": 0, "disagree": 0, "too_close_to_tell": 1}, "mean_difference": 0.625, "mean_absolute_difference_as_percent_of_the_mean_size": 43.6, "mean_absolute_difference_in_changes_between_members_as_percent_of_their_mean_size": 93.1}}}, {"quantity": "the saddle's energy from the gas, in eV", "methods_and_checks": ["Plane-wave PAW DFT on slabs in the DFT code, with no zero-point terms. A learned potential proposed the structures, r²SCAN+rVV10 converged them, and any other method is a single point on those. This sort of step hasn't been checked against measurements. Where 17 of our saddles' energies from the gas were set against experiments, mostly for small molecules on silicon and metals, r²SCAN+rVV10 was off by 0.38 eV on average (70% of their mean size), and too low in 16. On the same structures the error was 0.30 eV (55%) in rev-vdW-DF2, 0.28 eV (51%) in RPBE. RPBE has no dispersion term, so can put a state that dispersion binds, as it does a large adsorbed molecule, far too high. The methods' agreement is therefore also counted without it."], "members": [{"member": "Ru(chd)(CO)₃", "note": "Its own record lists a doubt. ", "r²SCAN+rVV10": 0.24, "HSE06-D3(BJ)": 0.34, "rev-vdW-DF2": 0.54, "RPBE": 2.05, "ωB97M-V": 0.34}, {"member": "Ru(dmbd)(CO)₃", "note": "Its own record lists a doubt.", "r²SCAN+rVV10": 0.47, "HSE06-D3(BJ)": 0.63, "rev-vdW-DF2": 0.76, "RPBE": 2.07, "ωB97M-V": 0.55}], "agreement": {"margin": 0.03, "all methods but RPBE": {"on_each_member's_sign": {"agree": 2, "disagree": 0}, "on_each_pair's_order": {"agree": 1, "disagree": 0}}, "all methods": {"on_each_member's_sign": {"agree": 2, "disagree": 0}, "on_each_pair's_order": {"agree": 0, "disagree": 0, "too_close_to_tell": 1}}, "HSE06-D3(BJ) against r²SCAN+rVV10": {"on_each_member's_sign": {"agree": 2, "disagree": 0}, "on_each_pair's_order": {"agree": 1, "disagree": 0}, "mean_difference": 0.13, "mean_absolute_difference_as_percent_of_the_mean_size": 36.6, "mean_absolute_difference_in_changes_between_members_as_percent_of_their_mean_size": 26.1}, "rev-vdW-DF2 against r²SCAN+rVV10": {"on_each_member's_sign": {"agree": 2, "disagree": 0}, "on_each_pair's_order": {"agree": 1, "disagree": 0}, "mean_difference": 0.295, "mean_absolute_difference_as_percent_of_the_mean_size": 83.1, "mean_absolute_difference_in_changes_between_members_as_percent_of_their_mean_size": 4.3}, "ωB97M-V against r²SCAN+rVV10": {"on_each_member's_sign": {"agree": 2, "disagree": 0}, "on_each_pair's_order": {"agree": 1, "disagree": 0}, "mean_difference": 0.09, "mean_absolute_difference_as_percent_of_the_mean_size": 25.4, "mean_absolute_difference_in_changes_between_members_as_percent_of_their_mean_size": 8.7}, "RPBE against r²SCAN+rVV10": {"on_each_member's_sign": {"agree": 2, "disagree": 0}, "on_each_pair's_order": {"agree": 0, "disagree": 0, "too_close_to_tell": 1}, "mean_difference": 1.7, "mean_absolute_difference_as_percent_of_the_mean_size": 480.3, "mean_absolute_difference_in_changes_between_members_as_percent_of_their_mean_size": 91.3}}}, {"quantity": "the adsorption energy, in eV", "methods_and_checks": ["Plane-wave PAW DFT on slabs in the DFT code, with no zero-point terms. A learned potential proposed the structures, r²SCAN+rVV10 converged them, and any other method is a single point on those. This sort of step hasn't been checked against measurements. Where 17 of our saddles' energies from the gas were set against experiments, mostly for small molecules on silicon and metals, r²SCAN+rVV10 was off by 0.38 eV on average (70% of their mean size), and too low in 16. On the same structures the error was 0.30 eV (55%) in rev-vdW-DF2, 0.28 eV (51%) in RPBE. RPBE has no dispersion term, so can put a state that dispersion binds, as it does a large adsorbed molecule, far too high. The methods' agreement is therefore also counted without it."], "members": [{"member": "Ru(chd)(CO)₃", "note": "Its own record lists a doubt. ", "r²SCAN+rVV10": -1.04, "HSE06-D3(BJ)": -1.02, "rev-vdW-DF2": -0.74, "RPBE": 0.51, "ωB97M-V": -1.01}, {"member": "Ru(dmbd)(CO)₃", "note": "Its own record lists a doubt.", "r²SCAN+rVV10": -1.12, "HSE06-D3(BJ)": -1.11, "rev-vdW-DF2": -0.78, "RPBE": 0.55, "ωB97M-V": -1.11}], "agreement": {"margin": 0.03, "all methods but RPBE": {"on_each_member's_sign": {"agree": 2, "disagree": 0}, "on_each_pair's_order": {"agree": 1, "disagree": 0}}, "all methods": {"on_each_member's_sign": {"agree": 0, "disagree": 2}, "on_each_pair's_order": {"agree": 0, "disagree": 1}}, "HSE06-D3(BJ) against r²SCAN+rVV10": {"on_each_member's_sign": {"agree": 2, "disagree": 0}, "on_each_pair's_order": {"agree": 1, "disagree": 0}, "mean_difference": 0.015, "mean_absolute_difference_as_percent_of_the_mean_size": 1.4, "mean_absolute_difference_in_changes_between_members_as_percent_of_their_mean_size": 12.5}, "rev-vdW-DF2 against r²SCAN+rVV10": {"on_each_member's_sign": {"agree": 2, "disagree": 0}, "on_each_pair's_order": {"agree": 1, "disagree": 0}, "mean_difference": 0.32, "mean_absolute_difference_as_percent_of_the_mean_size": 29.6, "mean_absolute_difference_in_changes_between_members_as_percent_of_their_mean_size": 50.0}, "ωB97M-V against r²SCAN+rVV10": {"on_each_member's_sign": {"agree": 2, "disagree": 0}, "on_each_pair's_order": {"agree": 1, "disagree": 0}, "mean_difference": 0.02, "mean_absolute_difference_as_percent_of_the_mean_size": 1.9, "mean_absolute_difference_in_changes_between_members_as_percent_of_their_mean_size": 25.0}, "RPBE against r²SCAN+rVV10": {"on_each_member's_sign": {"agree": 0, "disagree": 2}, "on_each_pair's_order": {"agree": 0, "disagree": 1}, "mean_difference": 1.61, "mean_absolute_difference_as_percent_of_the_mean_size": 149.1, "mean_absolute_difference_in_changes_between_members_as_percent_of_their_mean_size": 150.0}}}, {"quantity": "the reaction energy, in eV", "methods_and_checks": ["Plane-wave PAW DFT on slabs in the DFT code, with no zero-point terms. A learned potential proposed the structures, r²SCAN+rVV10 converged them, and any other method is a single point on those. This sort of step hasn't been checked against measurements. Where 17 of our saddles' energies from the gas were set against experiments, mostly for small molecules on silicon and metals, r²SCAN+rVV10 was off by 0.38 eV on average (70% of their mean size), and too low in 16. On the same structures the error was 0.30 eV (55%) in rev-vdW-DF2, 0.28 eV (51%) in RPBE. RPBE has no dispersion term, so can put a state that dispersion binds, as it does a large adsorbed molecule, far too high. The methods' agreement is therefore also counted without it."], "members": [{"member": "Ru(chd)(CO)₃", "note": "Its own record lists a doubt. ", "r²SCAN+rVV10": 0.16, "HSE06-D3(BJ)": 0.08, "rev-vdW-DF2": 0.45, "RPBE": 1.52, "ωB97M-V": -0.07}, {"member": "Ru(dmbd)(CO)₃", "note": "Its own record lists a doubt.", "r²SCAN+rVV10": 0.14, "HSE06-D3(BJ)": 0.07, "rev-vdW-DF2": 0.43, "RPBE": 1.54, "ωB97M-V": -0.09}], "agreement": {"margin": 0.03, "all methods but RPBE": {"on_each_member's_sign": {"agree": 0, "disagree": 2}, "on_each_pair's_order": {"agree": 0, "disagree": 0, "too_close_to_tell": 1}}, "all methods": {"on_each_member's_sign": {"agree": 0, "disagree": 2}, "on_each_pair's_order": {"agree": 0, "disagree": 0, "too_close_to_tell": 1}}, "HSE06-D3(BJ) against r²SCAN+rVV10": {"on_each_member's_sign": {"agree": 2, "disagree": 0}, "on_each_pair's_order": {"agree": 0, "disagree": 0, "too_close_to_tell": 1}, "mean_difference": -0.075, "mean_absolute_difference_as_percent_of_the_mean_size": 50.0, "mean_absolute_difference_in_changes_between_members_as_percent_of_their_mean_size": null}, "rev-vdW-DF2 against r²SCAN+rVV10": {"on_each_member's_sign": {"agree": 2, "disagree": 0}, "on_each_pair's_order": {"agree": 0, "disagree": 0, "too_close_to_tell": 1}, "mean_difference": 0.29, "mean_absolute_difference_as_percent_of_the_mean_size": 193.3, "mean_absolute_difference_in_changes_between_members_as_percent_of_their_mean_size": null}, "ωB97M-V against r²SCAN+rVV10": {"on_each_member's_sign": {"agree": 0, "disagree": 2}, "on_each_pair's_order": {"agree": 0, "disagree": 0, "too_close_to_tell": 1}, "mean_difference": -0.23, "mean_absolute_difference_as_percent_of_the_mean_size": 153.3, "mean_absolute_difference_in_changes_between_members_as_percent_of_their_mean_size": null}, "RPBE against r²SCAN+rVV10": {"on_each_member's_sign": {"agree": 2, "disagree": 0}, "on_each_pair's_order": {"agree": 0, "disagree": 0, "too_close_to_tell": 1}, "mean_difference": 1.38, "mean_absolute_difference_as_percent_of_the_mean_size": 920.0, "mean_absolute_difference_in_changes_between_members_as_percent_of_their_mean_size": null}}}]}